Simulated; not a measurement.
{"formula": "CsSbCl4F2", "space_group": "P4_2/m", "property": "effective masses", "method": {"name": "r²SCAN+rVV10 without spin–orbit coupling or phonons, as the bare bands' conductivity masses, averaged over each edge's carriers at 300 K", "program": "The DFT code and BoltzTraP2 26.3.1", "known_error": "We have no test on bands as narrow as its holes', whose masses depend strongly on the functional, and whose real carriers often hop as small polarons, while in our tests the electrons' masses of 12 semiconductors were 8% off HSE06's."}, "notes": ["A carrier's mass is the harmonic mean over directions.", "The distance to the next band is the least at one k-point, among the states within 0.1 eV of the edge.", "Spin–orbit coupling splits a degenerate valence top, and can make the holes' density-of-states mass lighter.", "Values are capped at 50 mₑ. A heavier mass is only rough, and the interpolation's noise can make it far too light.", "The remaining notes are on the crystal's structure and ground state.", "The gap of a halide in r²SCAN+rVV10 is typically 25 to 35% too narrow, by our tests."], "structure": {"cell": {"a": 6.82, "c": 11.142}, "sites": [["Cs", "2e", 0, 0, 0.25], ["Sb", "2c", 0, 0.5, 0], ["Cl", "8k", 0.2376, 0.4468, 0.1501], ["F", "4j", 0.059, 0.7786, 0]], "relaxed_in": "r²SCAN+rVV10", "starting_structure": "a calculated one, made by putting other elements into a structure from the Materials Project or the Crystallography Open Database and relaxing it with the learned potential PET-OMat"}, "values": {"electron_mass_mₑ": 0.75, "electron_masses_by_direction_mₑ": {"in the ab plane": 0.9, "along c": 0.56}, "electron_density_of_states_mass_mₑ": 0.74, "effective_density_of_conduction_states_at_300_K_per_cm3": 1.6e+19, "conduction_bottom_at": "Γ", "distance_to_the_next_conduction_band_eV": 0.81, "hole_mass_mₑ": 4.9, "hole_masses_by_direction_mₑ": {"in the ab plane": 3.3, "along c": "over 50"}, "hole_density_of_states_mass_mₑ": 10, "effective_density_of_valence_states_at_300_K_per_cm3": 8.4e+20, "valence_top_at": "Γ", "distance_to_the_next_valence_band_eV": 0.0}, "ground_state": {"method": "r²SCAN+rVV10", "program": "dft", "energy_above_hull_meV_per_atom": 56, "magnetic_order": "none"}, "notes_on_the_results": {"notes": ["Holes, whose edge lies at Γ: 3.34 mₑ in the ab plane and 71 along c, with a harmonic mean of 4.89. Their density-of-states mass, with all bands and valleys, is 10.4 mₑ. Two bands meet at the edge, to within 5 meV."]}, "run_times": {"this_property": ["r²SCAN+rVV10 single point with band energies, 5 runs (16 atoms, 16 k-points): from 9 s (bands at 21 k-points) to 41 s (bands at 320 k-points) on 16 vCPUs (Intel Xeon), summing to 2.2 min.", "r²SCAN+rVV10 single point with band energies (16 atoms, 16 k-points, bands at 1 k-point): 13 s on 4 vCPUs (Intel Xeon).", "BoltzTraP2, band interpolation and Boltzmann transport (16 atoms, 4 bands, 385 irreducible k-points): 3 s on 4 vCPUs (AMD EPYC).", "Together these used 37 vCPU-minutes."]}}